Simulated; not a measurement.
{"formula": "MoCr2Si6", "space_group": "C222", "property": "relaxed structure and formation energy", "method": {"name": "r²SCAN", "program": "dft", "known_error": "On alloys and other crystals with few anions or none in our tests, it missed measured formation enthalpies by 0.05 eV per atom and volumes by 1.5% on average. Its competing phases and elements may have used one too. Put on one zero, their energies agreed within 0.13 meV per atom in nine of ten, but about one magnetic run in fifty ended in another state."}, "notes": ["A learned potential took the relaxation's first steps, and DFT finished it. No distortion of lower symmetry was looked for, except any that an order of spins or orbitals brings, so the crystal may be unstable against one.", "The hull is built from a list of measured and predicted phases of these elements, in the same method. Most of those were relaxed by a learned potential and then loosely by DFT, which in a few left the potential's cell as it was.", "In our tests the cohesive energies of 22 transition metals missed by 0.4 eV per atom on average, and a compound carries its elements' errors in proportion.", "A label such as Si1 counts that element's sites, in the structure's order.", "The formation energy is relative to bcc Mo, antiferromagnetic bcc Cr and diamond Si.", "Our list of phases has no other structure of this formula, so none was compared.", "r²SCAN puts the magnetic metals Cr, Fe and Co too low in energy beside many of their compounds, so one that has been made can seem unstable, most of all where that element is among its competing phases. In our tests, the formation energies of CoSb, Co₂P, Zr₂Co, HfCo₂, FeGe, FeSi and Cr₃Si lay about 0.1 to 0.2 eV per atom above measured ones, but those of Pt's alloys with Cr or Fe (CrPt₃, FePt, FePt₃ and Fe₃Pt) lay about as far below.", "In an intermetallic compound, boride, carbide or silicide of a transition metal, the gap in r²SCAN can be too wide as well as too narrow."], "caution": "Some of these results are doubtful; see the notes after them.", "values": {"formation_energy_eV_per_atom": -0.287, "energy_above_hull_meV_per_atom": 48, "cohesive_energy_eV_per_atom": 4.8, "band_gap_eV": 0.43, "gap_is_direct": false, "least_direct_gap_eV": 0.66, "density_g_per_cm3": 5.56, "volume_Å3_per_atom": 12.22, "magnetic_order": "none", "dimensions_of_bonding": 3, "is_polar": false, "nearest_neighbours_Å": {"Cr–Si": 2.44, "Si–Si": 2.44, "Mo–Si": 2.54}, "neighbours": {"Mo": "10 Si (4 at 2.54 and 6 at 2.57 Å) and 4 Cr at 3.09 Å", "Cr": "10 Si at 2.44 to 2.59 Å, 2 Cr at 3.07 Å and 2 Mo at 3.09 Å", "Si1": "2 Cr at 2.50 Å, 5 Si (2 at 2.51, 1 at 2.56 and 2 at 2.58 Å) and 3 Mo at 2.57 Å", "Si2": "5 Si at 2.44 to 2.63 Å, 4 Cr at 2.44 to 2.59 Å and 1 Mo at 2.54 Å"}, "lowest_mixture_of_other_formulas": [{"formula": "CrSi2", "space_group": "I4/mmm", "share_of_atoms": 0.667, "formation_energy_eV_per_atom": -0.267, "structure_is_from": "the Materials Project"}, {"formula": "MoSi2", "space_group": "I4/mmm", "share_of_atoms": 0.333, "formation_energy_eV_per_atom": -0.471, "structure_is_from": "the Materials Project"}], "energy_above_that_mixture_meV_per_atom": 48}, "structure": {"cell": {"a": 4.468, "b": 7.693, "c": 6.399}, "sites": [["Mo", "2a", 0, 0, 0], ["Cr", "4k", 0.25, 0.25, 0.6649], ["Si", "4g", 0, 0.3335, 0], ["Si", "8l", 0.2442, 0.4154, 0.3392]], "relaxed_in": "r²SCAN", "before_relaxation": {"source": "a calculated one from the Alexandria database", "space_group": "C222", "cell": {"a": 4.505, "b": 7.756, "c": 6.443}, "sites": [["Mo", "2a", 0, 0, 0], ["Cr", "4k", 0.25, 0.25, 0.6649], ["Si", "4g", 0, 0.3336, 0], ["Si", "8l", 0.2445, 0.4153, 0.3391]]}}, "notes_on_the_results": {"notes": ["With a gap as narrow as this crystal's, r²SCAN can put the wrong valley lowest, as it does in Ge.", "The CrSi₂ in the mixture lies 21 meV per atom below a measured form, which is in space group P6_422 (COD 1532201).", "No lower state came from starting with parallel or opposed spins.", "The band gap is indirect, from the zone-boundary point k = (0.5, 0.5, 0.5) to the zone-boundary point k = (0.5, 0.5, 0). The least direct gap lies at the zone-boundary point k = (0.5, 0.5, 0.5). Here k is in the reciprocal axes of the conventional cell."]}, "run_times": {"relaxation_and_ground_state": ["The learned potential PET-OMat, first guess at the structure, which DFT may not use (9 atoms): 11 s on 4 vCPUs (AMD EPYC).", "r²SCAN single point, 5 runs (9 atoms): from 6 s (96 k-points, light settings) to 22 s (288 k-points, spin-polarised, light settings) on 4 vCPUs (AMD EPYC), summing to 67 s.", "r²SCAN single point, 4 runs (spin-polarised, light settings): from 13 s to 20 s (both of those: 18 atoms, 144 k-points) on 16 vCPUs (AMD EPYC), summing to 65 s.", "r²SCAN relaxation (9 atoms, 180 k-points, 6 steps): 14 s on 4 vCPUs (AMD EPYC).", "r²SCAN relaxation, 2 runs (9 atoms, 288 k-points, spin-polarised, 8 steps): 39 to 40 s each on 16 vCPUs (AMD EPYC).", "r²SCAN single point with band energies, 2 runs (9 atoms, 192 k-points): 9 s (bands at 21 k-points) and 24 s (bands at 189 k-points) on 4 vCPUs (AMD EPYC).", "Together these used 47 vCPU-minutes."]}}